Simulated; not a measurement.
{"material": "amorphous SiO₂/largely crystalline HfO₂ with an oxide layer of 50% Ga and 50% Sr", "family": "dipole layers between amorphous silica and largely crystalline hafnia", "design": {"dopant": "Sr", "codopant": "Ga", "share": 50}, "added_cations_1e14_per_cm2": {"Ga": 3.63, "Sr": 3.63}, "method": "Learned potentials made this structure. NEP89 quenched the two films, and PET-MAD relaxed them, and then, with every mass set to 25 u, melted the middle of the stack at 5000 K, held it at 3200 K for 4.5 ps, cooled it to 1400 K in 9 ps and then to 100 K, and relaxed it. r²SCAN at 500 eV (PAW, Γ point, dipole correction) then relaxed it for up to 12 steps, towards 0.12 eV/Å. Atoms tagged 0 stayed where the potentials put them, and those tagged 2 moved as one body. The undoped stacks' and crystalline oxides' values were calculated beforehand in the DFT code, with the same PAW files. A threshold shift is the vacuum step of a blank, which is the same stack with a layer of HfO₂, less this stack's.", "check_against_measurements": "This method missed its check: for six elements, differences between mean shifts were 0.32 V off, where 0.25 was allowed and predicting no change gives 0.44. That supports a large change's direction, and not its size. The other quantities are unchecked. No measured shift was compared for Ga. Measured with Sr alone, in other stacks: the most negative of five caps of unknown dose (Kirsch et al., Applied Physics Letters, 2008), whose shifts were 0.25 to 0.6 V in size (Sivasubramani et al., VLSI Symposium 2007).", "limits": "There is no silicon channel, gate metal or fixed charge, and the layer was put at the interface by hand. The potentials have no explicit long-range electrostatics. PET-MAD's energies favour large dipoles more than r²SCAN's do, so it probably exaggerates differences between layers. The slab's free faces can set its gap. The melt's height is fixed by an assumed volume for each oxide, which the added thickness mostly repeats.", "note": "This is one small glass. Its step scatters from glass to glass by 0.6 to 1.2 V, depending on the layer, so only the mean of many is a prediction. A state's shares are as the DFT code divides it among the atoms, and another division would give other shares.", "zero_of_the_shifts": "The blank only adds HfO₂ to HfO₂, which should shift nothing, yet its vacuum step lies 0.26 ± 0.05 V from that of the stack with no layer, for an unknown cause. So the zero of these shifts is unsure by about that much, and those from the blank were mostly more negative than the measured ones.", "threshold_shift_of_all_cells_V": {"mean": -0.615, "standard_error": 0.08, "cells": 128, "mean_from_the_stack_with_no_layer": -0.35}, "r2SCAN": {"vacuum_step_hafnia_less_silica_eV": -0.407, "slab_gap_eV": 4.152, "highest_filled_state_shares": {"O": 0.95, "Si": 0.0, "Hf": 0.03, "Ga": 0.01, "Sr": 0.01}, "lowest_empty_state_shares": {"O": 0.39, "Si": 0.0, "Hf": 0.61, "Ga": 0.0, "Sr": 0.0}, "threshold_shift_V": -1.423, "largest_force_left_eV_per_angstrom": 0.1, "dopants": {"Ga": {"effective_coordination_number": 4.14, "oxygen_bond_angstrom": 1.865, "share_of_its_oxygens_on_Si": 0.25, "share_of_its_oxygens_on_Hf": 0.69}, "Sr": {"effective_coordination_number": 5.02, "oxygen_bond_angstrom": 2.538, "share_of_its_oxygens_on_Si": 0.38, "share_of_its_oxygens_on_Hf": 0.56}}, "Si_O_Si_bridges": 44, "oxygens_on_one_Si": 7, "O_O_bonds": 0}, "structure_from_the_learned_potentials": {"cell_angstrom": [10.5, 10.5, 29.0], "elements": "O O Si O O Si O O O O Si Si O Si O O Si Si Si O Si O O O Si Si O O O O Si Si O O O O Si O O O O O Si O Si Si O Si O O O O Si O O O O O O O O Si O Si Si Si O O Si O O O O O Hf O O O O O O Hf Hf Hf Hf O Hf Hf O O O O O O O Hf O Hf O O O O O O Hf O Hf Hf O O Hf O Hf O O O O O Hf Hf Hf O O Hf O O O Hf O O O Hf Hf O O Hf O O O O Hf Hf O O O Ga O O Sr O Sr O Sr Ga O Ga O O O Ga Sr O", "tags": "100111001101111001110010100101000110100000010100001100010110011111110101211221212111122111112222212112211222112221221111111122221112212212112222111111111111111111", "positions_angstrom": [[8.545, 6.046, 13.401], [4.109, 6.675, 7.442], [1.584, 4.051, 7.965], [9.61, 0.121, 11.261], [6.235, 3.904, 10.818], [1.486, 4.228, 11.21], [2.352, 7.379, 5.688], [8.678, 5.124, 7.582], [1.994, 2.77, 11.77], [8.692, 3.611, 9.671], [1.629, 8.667, 6.409], [7.882, 7.114, 12.362], [0.472, 9.193, 13.145], [1.602, 9.326, 9.373], [7.367, 0.019, 12.517], [1.655, 8.47, 8.035], [7.398, 9.168, 8.498], [3.566, 9.329, 11.698], [8.017, 0.22, 11.05], [4.536, 6.091, 10.809], [3.836, 0.393, 6.266], [2.869, 3.189, 7.497], [2.278, 5.451, 11.962], [0.127, 3.354, 7.8], [3.654, 6.28, 12.151], [7.943, 5.652, 6.218], [7.91, 9.407, 5.398], [0.692, 8.732, 10.494], [6.96, 10.434, 7.578], [3.241, 9.491, 9.984], [5.672, 6.67, 7.861], [6.789, 10.482, 5.957], [5.194, 10.15, 5.716], [1.622, 0.442, 9.055], [5.152, 9.419, 11.798], [5.534, 3.272, 6.623], [10.231, 9.185, 11.782], [0.074, 8.82, 5.921], [6.182, 8.06, 8.557], [6.534, 6.389, 6.53], [7.602, 4.289, 5.345], [2.514, 9.981, 6.015], [3.943, 3.288, 6.267], [3.827, 1.617, 10.365], [9.007, 8.393, 6.124], [6.178, 9.526, 13.091], [3.984, 0.674, 7.872], [2.973, 6.073, 6.436], [8.116, 2.613, 7.248], [3.692, 1.853, 5.513], [8.136, 3.16, 12.351], [1.732, 4.282, 9.59], [9.042, 3.619, 8.096], [3.614, 4.779, 5.613], [7.008, 1.477, 5.312], [2.789, 6.996, 15.144], [8.846, 6.849, 5.571], [10.482, 4.515, 11.645], [7.138, 6.356, 11.128], [8.65, 8.45, 7.722], [5.913, 5.393, 8.829], [3.237, 0.65, 9.267], [7.397, 1.561, 10.43], [7.652, 3.108, 10.808], [3.266, 1.772, 11.94], [5.97, 5.455, 10.45], [9.068, 8.026, 11.752], [3.099, 7.865, 12.17], [7.038, 2.917, 6.082], [7.626, 9.558, 10.007], [1.665, 5.462, 7.187], [4.283, 2.182, 13.053], [0.468, 6.009, 23.681], [6.183, 7.893, 17.992], [2.683, 4.255, 19.521], [8.108, 7.75, 21.672], [5.388, 0.755, 21.868], [9.183, 4.5, 17.908], [8.152, 2.498, 23.627], [3.711, 9.496, 19.837], [0.463, 2.509, 23.686], [5.058, 9.562, 18.172], [2.571, 7.54, 19.693], [0.04, 6.082, 18.369], [5.094, 6.1, 18.057], [0.461, 9.512, 23.688], [6.86, 4.25, 23.254], [7.75, 7.813, 19.493], [9.158, 9.429, 19.927], [0.998, 0.196, 18.883], [4.225, 4.231, 18.146], [6.622, 9.495, 19.862], [8.108, 4.248, 21.669], [8.152, 9.495, 23.633], [5.387, 4.255, 21.864], [1.61, 7.76, 23.258], [0.138, 0.757, 21.87], [2.681, 0.956, 19.61], [2.858, 7.766, 21.672], [6.31, 0.581, 17.971], [2.567, 4.154, 15.156], [8.108, 0.747, 21.674], [5.387, 7.758, 21.866], [9.299, 2.408, 19.948], [5.225, 2.426, 17.963], [0.136, 7.76, 21.872], [4.272, 2.506, 22.153], [6.859, 7.75, 23.257], [9.771, 3.98, 14.722], [0.041, 6.085, 16.291], [1.608, 0.76, 23.262], [8.157, 5.994, 23.627], [9.523, 2.504, 22.156], [6.809, 5.735, 19.101], [5.711, 2.503, 23.681], [2.904, 9.511, 23.632], [3.73, 1.059, 17.932], [4.032, 2.516, 20.07], [8.116, 4.22, 19.534], [10.281, 9.405, 17.874], [0.823, 4.094, 16.056], [4.048, 9.508, 16.457], [1.024, 9.093, 16.34], [7.789, 0.666, 19.459], [2.859, 4.258, 21.668], [2.909, 6.01, 23.622], [2.906, 2.513, 23.63], [9.525, 6.004, 22.155], [0.891, 7.963, 18.766], [6.843, 2.692, 19.217], [4.051, 6.059, 20.015], [9.521, 9.507, 22.159], [6.857, 0.75, 23.259], [8.959, 7.721, 17.847], [5.715, 6.004, 23.678], [4.276, 6.007, 22.15], [9.208, 6.071, 20.04], [0.137, 4.255, 21.87], [1.462, 5.882, 20.009], [1.49, 2.619, 19.583], [1.613, 4.257, 23.256], [4.271, 9.507, 22.157], [5.71, 9.503, 23.685], [2.858, 0.764, 21.675], [5.393, 2.513, 16.062], [3.866, 5.482, 15.076], [2.819, 0.164, 12.257], [6.861, 8.042, 13.238], [0.697, 7.119, 14.118], [1.544, 4.756, 17.879], [3.463, 1.104, 15.317], [0.673, 2.313, 16.854], [8.074, 5.868, 15.998], [9.357, 4.345, 13.034], [9.096, 0.631, 17.915], [2.698, 8.307, 16.363], [4.521, 5.766, 13.372], [3.494, 7.434, 17.908], [5.561, 10.285, 14.31], [0.03, 1.906, 18.509], [6.467, 2.066, 13.998], [5.387, 5.691, 16.146]]}, "structure_after_r2SCAN": {"cell_angstrom": [10.5, 10.5, 29.0], "elements": "O O Si O O Si O O O O Si Si O Si O O Si Si Si O Si O O O Si Si O O O O Si Si O O O O Si O O O O O Si O Si Si O Si O O O O Si O O O O O O O O Si O Si Si Si O O Si O O O O O Hf O O O O O O Hf Hf Hf Hf O Hf Hf O O O O O O O Hf O Hf O O O O O O Hf O Hf Hf O O Hf O Hf O O O O O Hf Hf Hf O O Hf O O O Hf O O O Hf Hf O O Hf O O O O Hf Hf O O O Ga O O Sr O Sr O Sr Ga O Ga O O O Ga Sr O", "tags": "100111001101111001110010100101000110100000010100001100010110011111110101211221212111122111112222212112211222112221221111111122221112212212112222111111111111111111", "positions_angstrom": [[8.685, 5.942, 13.399], [4.109, 6.675, 7.442], [1.584, 4.051, 7.965], [9.683, 0.04, 11.254], [6.216, 3.819, 10.748], [1.586, 4.122, 11.217], [2.352, 7.379, 5.688], [8.678, 5.124, 7.582], [2.23, 2.715, 11.764], [8.683, 3.587, 9.667], [1.629, 8.667, 6.409], [7.994, 6.983, 12.346], [0.527, 9.155, 13.174], [1.664, 9.284, 9.403], [7.456, -0.098, 12.528], [1.655, 8.47, 8.035], [7.398, 9.168, 8.498], [3.672, 9.239, 11.697], [8.09, 0.152, 11.061], [4.626, 6.087, 10.864], [3.836, 0.393, 6.266], [2.869, 3.189, 7.497], [2.306, 5.416, 11.897], [0.127, 3.354, 7.8], [3.686, 6.204, 12.182], [7.943, 5.652, 6.218], [7.91, 9.407, 5.398], [0.781, 8.662, 10.526], [6.96, 10.434, 7.578], [3.319, 9.411, 9.977], [5.672, 6.67, 7.861], [6.789, 10.482, 5.957], [5.194, 10.15, 5.716], [1.696, 0.409, 9.142], [5.264, 9.308, 11.748], [5.534, 3.272, 6.623], [10.306, 9.109, 11.803], [0.074, 8.82, 5.921], [6.182, 8.06, 8.557], [6.534, 6.389, 6.53], [7.602, 4.289, 5.345], [2.514, 9.981, 6.015], [3.943, 3.288, 6.267], [4.008, 1.51, 10.379], [9.007, 8.393, 6.124], [6.268, 9.379, 13.059], [3.984, 0.674, 7.872], [2.973, 6.073, 6.436], [8.116, 2.613, 7.248], [3.692, 1.853, 5.513], [8.1, 3.126, 12.346], [1.759, 4.221, 9.588], [9.042, 3.619, 8.096], [3.614, 4.779, 5.613], [7.008, 1.477, 5.312], [2.71, 6.668, 15.117], [8.846, 6.849, 5.571], [10.574, 4.245, 11.696], [7.259, 6.208, 11.116], [8.65, 8.45, 7.722], [5.913, 5.393, 8.829], [3.319, 0.589, 9.304], [7.465, 1.489, 10.445], [7.646, 3.052, 10.801], [3.472, 1.691, 11.963], [6.014, 5.396, 10.449], [9.154, 7.937, 11.748], [3.189, 7.805, 12.22], [7.038, 2.917, 6.082], [7.68, 9.51, 10.005], [1.665, 5.462, 7.187], [4.516, 2.036, 13.072], [0.436, 5.6, 23.704], [6.147, 7.481, 18.038], [2.651, 3.852, 19.534], [8.076, 7.341, 21.695], [5.356, 0.346, 21.89], [9.162, 4.113, 17.928], [8.121, 2.089, 23.65], [3.688, 9.086, 19.853], [0.431, 2.1, 23.709], [5.056, 9.179, 18.2], [2.56, 7.141, 19.717], [0.024, 5.696, 18.411], [5.057, 5.69, 18.061], [0.429, 9.103, 23.71], [6.828, 3.84, 23.277], [7.715, 7.404, 19.518], [9.14, 9.02, 19.94], [0.988, -0.182, 18.869], [4.198, 3.827, 18.173], [6.603, 9.096, 19.883], [8.076, 3.838, 21.692], [8.121, 9.086, 23.656], [5.356, 3.846, 21.887], [1.578, 7.351, 23.281], [0.106, 0.348, 21.893], [2.668, 0.55, 19.626], [2.826, 7.357, 21.694], [6.307, 0.189, 18.004], [2.545, 3.806, 15.148], [8.076, 0.338, 21.697], [5.356, 7.349, 21.889], [9.291, 2.005, 19.959], [5.217, 2.033, 18.034], [0.104, 7.35, 21.894], [4.24, 2.096, 22.176], [6.827, 7.341, 23.28], [9.639, 3.696, 14.764], [0.02, 5.732, 16.334], [1.576, 0.35, 23.284], [8.126, 5.585, 23.65], [9.492, 2.095, 22.178], [6.786, 5.297, 19.074], [5.68, 2.094, 23.704], [2.872, 9.102, 23.654], [3.738, 0.642, 17.954], [4.007, 2.107, 20.088], [8.104, 3.818, 19.562], [10.256, 9.006, 17.927], [0.794, 3.758, 16.053], [4.082, 9.106, 16.45], [0.99, 8.664, 16.363], [7.778, 0.271, 19.484], [2.827, 3.849, 21.691], [2.877, 5.601, 23.645], [2.874, 2.104, 23.653], [9.494, 5.595, 22.178], [0.866, 7.58, 18.823], [6.833, 2.284, 19.274], [4.03, 5.664, 20.029], [9.49, 9.098, 22.182], [6.825, 0.341, 23.281], [8.923, 7.328, 17.866], [5.683, 5.594, 23.701], [4.244, 5.597, 22.172], [9.178, 5.669, 20.063], [0.106, 3.845, 21.893], [1.442, 5.481, 20.024], [1.478, 2.218, 19.569], [1.581, 3.848, 23.279], [4.239, 9.098, 22.18], [5.678, 9.094, 23.708], [2.827, 0.355, 21.698], [5.455, 2.186, 16.142], [3.808, 5.169, 15.043], [2.963, 0.091, 12.265], [6.947, 7.899, 13.198], [0.543, 7.134, 14.35], [1.506, 4.356, 17.885], [3.608, 0.762, 15.289], [0.586, 1.973, 16.827], [8.062, 5.48, 16.058], [9.417, 4.188, 13.062], [9.073, 0.222, 17.93], [2.711, 7.932, 16.394], [4.51, 5.588, 13.384], [3.443, 7.012, 17.908], [5.641, 10.088, 14.303], [0.013, 1.527, 18.496], [6.678, 1.863, 14.148], [5.325, 5.338, 16.137]]}, "run_times": ["melt and quench of 2 cells with the learned potential PET-MAD, 64 runs (162 atoms): 2,303 to 5,479 s each on 4 vCPUs (AMD EPYC, Intel Xeon).", "r²SCAN relaxation, 128 runs (162 atoms): 106 to 926 s each on 16 vCPUs (AMD EPYC, Intel Xeon).", "HSE06 single point, 4 runs (162 atoms): 407 to 569 s each on 16 vCPUs (AMD EPYC)."]}